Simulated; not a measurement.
{"formula": "MnNbVSe4", "space_group": "Cm", "property": "magnetic moments under pressure", "method": {"name": "r²SCAN, from cells of slightly less and more volume with the shape and atoms relaxed, at 0 K", "program": "dft", "known_error": "In our tests of r²SCAN on three strongly magnetic metals, the net moment's fall with pressure was within 12% of the measured one in two of them, but three times too small in YFe₂, and in 29 crystals whose d ln m/d ln V was 1 or more, another meta-GGA found no magnetic order in half, and typically differed by a factor of two in the rest."}, "notes": ["The remaining notes are on the crystal's structure and ground state.", "r²SCAN can give a metal moments that are too large, or that the real one lacks, and can choose the wrong order."], "caution": "The crystal's structure or ground state is in some doubt; see the notes after the results.", "structure": {"cell": {"a": 13.797, "b": 3.603, "c": 6.369, "beta": 115.56}, "sites": [["Mn", "2a", 0, 0, 0], ["Nb", "2a", 0.2528, 0, 0.2898], ["V", "2a", 0.7463, 0, 0.698], ["Se", "2a", 0.115, 0, 0.4513], ["Se", "2a", 0.3617, 0, 0.0097], ["Se", "2a", 0.6379, 0, 0.9614], ["Se", "2a", 0.8871, 0, 0.5385]], "relaxed_in": "r²SCAN", "starting_structure": "a calculated one from the Open Quantum Materials Database"}, "values": {"log_moment_slope_with_log_volume": 0.72, "hydrostatic_bulk_modulus_GPa": 60.5}, "ground_state": {"method": "r²SCAN", "program": "dft", "energy_above_hull_meV_per_atom": 73, "magnetic_order": "antiferromagnetic"}, "notes_on_the_results": {"notes": ["With 2% less and more volume (steps of 0.02 in ln V), and the shape and atoms relaxed, in the same magnetic order, the pressure changes by +1.27 and −1.15 GPa, which is a bulk modulus of 60.5 GPa. Each 1% of volume changes a by 0.33%, b by 0.34% and c by 0.32%, and the angles too.", "The integral of the spin density's size, which is 1.10 μB per atom, changes by −1.43% when squeezed and by +1.44% when stretched, so d ln m/d ln V is 0.72.", "The remaining notes are on the crystal's structure and ground state.", "In its magnetic order, a distortion strains the crystal by up to 0.3% and shifts atoms by up to 0.02 Å, which is averaged out in the structure that is given.", "The ground state's bands, in r²SCAN, touch or overlap only slightly, and that functional can close a real gap."]}, "run_times": {"this_property": ["r²SCAN relaxation in a fixed cell, 9 runs (14 atoms, 7×7×7 k-mesh, spin-polarised): from 1.9 min (1 step) to 4.5 min (7 steps) on 16 vCPUs (AMD EPYC), summing to 28 min."]}}